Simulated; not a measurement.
{"formula": "CsDyCdTe3", "space_group": "Cmcm", "property": "relaxed structure and formation energy", "method": {"name": "r²SCAN+rVV10", "program": "our DFT code", "known_error": "On compounds with a large volume per atom in our tests, it missed measured formation enthalpies by 0.06 eV per atom and volumes by 1.7% on average. Its competing phases and elements may have used any of our builds. Put on one zero, their energies agreed within 0.13 meV per atom in nine of ten, but about one magnetic run in fifty ended in another state."}, "notes": ["A learned potential took the relaxation's first steps, and DFT finished it. No distortion of lower symmetry was looked for, except any that an order of spins or orbitals brings, so the crystal may be unstable against one.", "The values with spin–orbit coupling rest on a further run, with no atom moved. All the others leave it out. In our tests on six compounds, our DFT code and VASP differed by 0.01 eV per atom on average in the coupling's effect on the formation energy.", "The hull is built from a list of measured and predicted phases of these elements, in the same method. Most of those were relaxed by a learned potential and then loosely by DFT, which in a few left the potential's cell as it was.", "A label such as Te1 counts that element's sites, in the structure's order.", "The formation energy is relative to bcc Cs, hcp Dy (taken without spin, though weak 5d moments would lower that metal by about 20 meV per atom in r²SCAN with 4f frozen), hcp Cd and trigonal Te.", "Our list of phases has no other structure of this formula, so none was compared.", "Dy is calculated as trivalent, with its 4f electrons held in the core, so their moment and levels are left out. Its PAW file is pslibrary's, regenerated with an added f projector that was set by agreement with VASP.", "Holding 4f in the core leaves false steps in formation energy from one lanthanide to the next. The energy above the hull mostly cancels these steps. A frozen 4f shell overstates the lanthanides' contraction. In our r²SCAN tests against measured cells, insulators' volumes were typically 2% too large with Pr or Nd and 1 to 2% too small with Dy to Tm, against 0.5% too large with Y, La or Lu.", "The gap in r²SCAN+rVV10 is typically 20 to 30% too narrow, by our tests.", "With spin–orbit coupling a gap in r²SCAN+rVV10 is usually too narrow, so it needn't be nearer the real one than the gap without.", "Its values with spin–orbit coupling are our DFT code's without it, plus the changes that VASP finds in r²SCAN, since our DFT code can't add it with our PAW files that hold 4f electrons in the core."], "structure": {"cell": {"a": 4.488, "b": 16.724, "c": 11.759}, "sites": [["Cs", "4c", 0, 0.2514, 0.25], ["Dy", "4a", 0, 0, 0], ["Cd", "4c", 0, 0.5412, 0.25], ["Te", "4c", 0, 0.9358, 0.25], ["Te", "8f", 0, 0.3753, 0.545]], "relaxed_in": "r²SCAN+rVV10", "before_relaxation": {"source": "a calculated one from the Materials Project", "space_group": "Cmcm", "cell": {"a": 4.547, "b": 17.387, "c": 11.889}, "sites": [["Cs", "4c", 0, 0.249, 0.25], ["Dy", "4a", 0, 0, 0], ["Cd", "4c", 0, 0.5369, 0.25], ["Te", "4c", 0, 0.9348, 0.25], ["Te", "8f", 0, 0.3802, 0.5464]]}}, "values": {"formation_energy_eV_per_atom": -1.302, "energy_above_hull_meV_per_atom": 0, "band_gap_eV": 1.82, "gap_is_direct": false, "least_direct_gap_eV": 1.88, "density_g_per_cm3": 5.95, "volume_Å3_per_atom": 36.78, "magnetic_order_without_4f_moments": "none", "formation_energy_with_spin_orbit_eV_per_atom": -1.29, "band_gap_with_spin_orbit_eV": 1.57, "least_direct_gap_with_spin_orbit_eV": 1.63, "dimensions_of_bonding": 3, "is_polar": false, "nearest_neighbours_Å": {"Cd–Te": 2.79, "Dy–Te": 3.11, "Cs–Te": 3.81}, "neighbours": {"Cs": "8 Te (2 at 3.81, 4 at 3.92 and 2 at 4.04 Å)", "Dy": "6 Te (4 at 3.11 and 2 at 3.13 Å) [DyTe₆ octahedron, angles 86 to 94°]", "Cd": "4 Te (2 at 2.79 and 2 at 2.85 Å) [CdTe₄ tetrahedron, angles 104 to 120°]", "Te1": "2 Cd at 2.85 Å, 2 Dy at 3.13 Å and 2 Cs at 3.81 Å", "Te2": "1 Cd at 2.79 Å, 2 Dy at 3.11 Å and 3 Cs (2 at 3.92 and 1 at 4.04 Å)"}, "shortest_distances_of_other_pairs_Å": {"Dy–Cd": 3.76}, "lowest_mixture_of_other_formulas": [{"formula": "CsDyTe2", "space_group": "P6_3/mmc", "share_of_atoms": 0.667, "formation_energy_eV_per_atom": -1.663, "structure_is_by_analogy": true}, {"formula": "CdTe", "space_group": "F-43m", "share_of_atoms": 0.333, "formation_energy_eV_per_atom": -0.517, "structure_is_from": "the Materials Project"}], "energy_above_that_mixture_meV_per_atom": -21}, "measured": ["Measured: density 5.956 g/cm³ (orthorhombic, X-ray density).", "Measured: density 5.956 g/cm³ (orthorhombic, calculated from X-ray cell)."], "notes_on_the_results": {"notes": ["Through its 6 Te, Dy shares edges with 2 Dy and 4 Cd, and corners with 2 Dy (Dy–Te–Dy 140°). Through its 4 Te, Cd shares edges with 4 Dy, and corners with 2 Cd (Cd–Te–Cd 104°). That count leaves out Cs.", "The relaxed crystal is itself among the listed phases, one from the Materials Project, and the Materials Project or the COD lists a sample in its space group.", "No moments survive from a start with parallel spins.", "The band gap is indirect, from Γ to the zone-boundary point k = (0, 1, 0). The least direct gap lies at Γ. Here k is in the reciprocal axes of the conventional cell.", "In VASP's r²SCAN, the gap with spin–orbit coupling is 1.61 eV, against 1.86 eV without it. Its band edges weren't searched for again with spin–orbit coupling, so its gap with that may be too wide."]}, "run_times": {"relaxation_and_ground_state": ["The learned potential PET-OMat, first guess at the structure, which DFT may not use (12 atoms): 8 s on 4 vCPUs (AMD EPYC).", "Our DFT code, r²SCAN+rVV10 single point (12 atoms, 24 k-points, spin-polarised): 25 s on 4 vCPUs (AMD EPYC).", "Our DFT code, r²SCAN+rVV10 relaxation, 2 runs (12 atoms): 13 s (120 k-points, 2 steps) and 14 s (24 k-points, 7 steps) on 16 vCPUs (AMD EPYC).", "Our DFT code, r²SCAN+rVV10 single point with band energies (12 atoms, 24 k-points, bands at 48 k-points): 12 s on 16 vCPUs (AMD EPYC).", "Our DFT code, r²SCAN+rVV10 single point with band energies (12 atoms, 24 k-points, bands at 8 k-points): 18 s on 4 vCPUs (AMD EPYC)."]}}